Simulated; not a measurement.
{"formula": "C12H18Cd3N12O2S4", "space_group": "P-1", "property": "Bader charges", "method": {"name": "r²SCAN+rVV10, with Bader's analysis of the density", "program": "our DFT code", "known_error": "In our tests on over 100 crystals, our DFT code's and VASP's mean charges of an element differed by 0.01 e in the median, and by about 0.3 e at most, in perchlorates, where our DFT code's match a calculation with all the electrons."}, "notes": ["Sites are numbered by element in the order of the structure's list, and are given only where an element's atoms differ by 0.05 e or more.", "A Bader charge is not an oxidation state: in a salt it's usually smaller, and in an alloy it also counts how the atoms share the space.", "Our own script averages the atoms' charges, and gives any maximum of the density on a bond between two like atoms of a non-metal or metalloid to those atoms.", "The remaining notes are on the crystal's structure and ground state.", "The gap in r²SCAN+rVV10 is typically 20 to 30% too narrow, by our tests."], "structure": {"cell": {"a": 6.778, "b": 9.329, "c": 9.623, "alpha": 88.89, "beta": 109.6, "gamma": 94.99}, "sites": [["Cd", "1a", 0, 0, 0], ["Cd", "2i", 0.494, 0.1872, 0.987], ["C", "2i", 0.044, 0.7661, 0.5896], ["C", "2i", 0.0563, 0.1523, 0.674], ["C", "2i", 0.1141, 0.5657, 0.8706], ["C", "2i", 0.181, 0.3448, 0.1476], ["C", "2i", 0.212, 0.5819, 0.2797], ["C", "2i", 0.2582, 0.9246, 0.4698], ["O", "2i", 0.3477, 0.9936, 0.0724], ["N", "2i", 0.0227, 0.2526, 0.0699], ["N", "2i", 0.0371, 0.93, 0.2476], ["N", "2i", 0.0803, 0.8446, 0.4682], ["N", "2i", 0.0967, 0.4604, 0.1872], ["N", "2i", 0.1626, 0.6895, 0.9409], ["N", "2i", 0.2365, 0.9775, 0.3395], ["H", "2i", 0.1543, 0.812, 0.6921], ["H", "2i", 0.1162, 0.2238, 0.4133], ["H", "2i", 0.158, 0.6819, 0.2263], ["H", "2i", 0.0683, 0.6526, 0.5824], ["H", "2i", 0.2237, 0.4941, 0.8571], ["H", "2i", 0.1906, 0.5742, 0.3872], ["H", "2i", 0.3777, 0.5773, 0.2952], ["H", "2i", 0.377, 1.0008, 0.1782], ["H", "2i", 0.3968, 0.9394, 0.567], ["S", "2i", 0.2941, 0.2529, 0.7242], ["S", "2i", 0.4469, 0.3356, 0.1971]], "relaxed_in": "r²SCAN+rVV10", "starting_structure": "a measured one from the Crystallography Open Database"}, "values": {"mean_charges_e": {"Cd": 1.22, "C": 0.72, "O": -1.24, "N": -0.98, "H": 0.15, "S": -0.18}, "charges_of_unlike_sites_e": {"Cd1": 1.34, "Cd2": 1.16, "C1": 0.34, "C2": 0.78, "C3": 1.07, "C4": 0.75, "C5": 0.31, "C6": 1.07, "N1": -0.78, "N2": -0.8, "N3": -1.33, "N4": -1.32, "N5": -0.85, "N6": -0.81, "H1": 0.07, "H2": 0.09, "H3": 0.09, "H4": 0.04, "H5": 0.17, "H6": 0.04, "H7": 0.1, "H8": 0.59, "H9": 0.16}, "mean_basin_volumes_Å3": {"Cd": 17.0, "C": 8.3, "O": 15.2, "N": 12.4, "H": 5.7, "S": 30.8}}, "ground_state": {"method": "r²SCAN+rVV10", "program": "our DFT code", "energy_above_hull_meV_per_atom": 223, "magnetic_order": "none"}, "notes_on_the_results": {"notes": ["The basins leave out 3% of the cell, where the density is under 0.001 electrons per bohr³.", "The remaining notes are on the crystal's structure and ground state.", "Its volume ends 5% smaller than in the measured structure from which it began. The calculation leaves out thermal and zero-point expansion."]}, "run_times": {"this_property": ["Our DFT code, r²SCAN+rVV10 single point with Bader charges (51 atoms, 80 k-points): 54 s on 16 vCPUs (AMD EPYC)."]}}